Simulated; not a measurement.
{"formula": "MgSb2F12", "space_group": "C2", "property": "one free layer's structure and bands, and the energy to peel it off the crystal", "method": {"name": "r²SCAN+rVV10, with HSE06 for the gap that is marked so", "program": "dft", "known_error": "In our tests its exfoliation energies lay within the wide scatter of measurements for three crystals and 35% under the one measurement for a fourth, the gaps of 11 monolayers were on average a fifth narrower than tunnelling spectra give on a substrate (which itself narrows them), and the ionisation energies of three dichalcogenides were within 0.15 eV of the usual values on a substrate, so that with the narrow gaps their affinities came out 0.4 to 0.6 eV too large, while wide-gap BN's ionisation energy was 1.5 eV too small. Those tests were all without HSE06."}, "notes": ["The layer's other figures leave out spin–orbit coupling.", "The shortest contact between the crystal's layers is F–F.", "The layer was relaxed with about 14 Å of vacuum between its images, keeping its symmetry, and wasn't tested for distortions or unstable vibrations. Its cell is converged to about 0.3% by its stress, with any steps made between relaxations in fixed cells.", "The space group and the ground state are the bulk crystal's, as are the sizes of the errors in the later notes, though their warnings about the method hold for the layer too.", "The remaining notes are on the crystal's structure and ground state.", "The gap of a halide in r²SCAN+rVV10 is typically 25 to 35% too narrow, by our tests."], "caution": "Some of these results are doubtful; see the notes after them.", "structure": {"free_layer": {"layer_group_in_its_standard_setting": "p312", "cell": {"a": 4.888, "b": 4.888, "gamma": 120.0}, "columns": ["element", "x", "y", "height_Å"], "atoms": [["Mg", 0.6667, 0.3333, 0.0], ["Sb", 0.3333, 0.6667, -2.421], ["Sb", 0.3333, 0.6667, 2.421], ["F", 0.0118, 0.3363, -3.359], ["F", 0.3245, 0.9882, -3.359], ["F", 0.6637, 0.6755, -3.359], ["F", 0.0155, 0.6448, -1.166], ["F", 0.3553, 0.3707, -1.166], ["F", 0.6293, 0.9845, -1.166], ["F", 0.0155, 0.3707, 1.166], ["F", 0.3553, 0.9845, 1.166], ["F", 0.6293, 0.6448, 1.166], ["F", 0.0118, 0.6755, 3.359], ["F", 0.3245, 0.3363, 3.359], ["F", 0.6637, 0.9882, 3.359]], "relaxed_in": "r²SCAN+rVV10"}, "bulk_crystal": {"cell": {"a": 4.894, "b": 8.456, "c": 9.285, "beta": 100.61}, "sites": [["Mg", "2a", 0, 0, 0], ["Sb", "4c", 0.0932, 0.6668, 0.2653], ["F", "4c", 0.0931, 0.8254, 0.8723], ["F", "4c", 0.1255, 0.5188, 0.872], ["F", "4c", 0.1487, 0.1558, 0.8724], ["F", "4c", 0.1986, 0.6712, 0.6326], ["F", "4c", 0.202, 0.3289, 0.6339], ["F", "4c", 0.2149, 0.0009, 0.6329]], "relaxed_in": "r²SCAN+rVV10", "starting_structure": "a guess, made by putting other elements into another crystal's structure, and relaxing or resizing it with learned potentials"}}, "values": {"exfoliation_energy_meV_per_Å2": 14.9, "exfoliation_energy_meV_per_atom": 20, "exfoliation_energy_from_a_better_stacking_meV_per_Å2": 15.1, "layer_band_gap_eV": 5.59, "layer_gap_is_direct": null, "layer_least_direct_gap_eV": 5.61, "layer_least_direct_gap_at": "Γ", "layer_band_gap_hse06_eV": 7.09, "layer_band_gap_with_spin_orbit_eV": 5.59, "layer_ionisation_energy_eV": 11.15, "layer_electron_affinity_eV": 5.56, "layer_magnetic_order": "none", "layer_thickness_between_outermost_nuclei_Å": 6.72, "layer_strain_when_freed_percent": {"least": -0.1, "greatest": 0.1}, "layer_spacing_in_the_crystal_Å": 9.13, "shortest_contact_between_layers_Å": 2.84}, "ground_state": {"method": "r²SCAN+rVV10", "program": "dft", "energy_above_hull_meV_per_atom": 9, "magnetic_order": "none"}, "notes_on_the_results": {"notes": ["By an estimate from runs of rigid layers, the crystal would gain 0.2 meV/Å² by sliding its layers to another stacking.", "The layer's gap comes out indirect, with its valence top at K and its conduction bottom at Γ, but by under 0.1 eV, too little for the method to settle.", "In HSE06, by the DFT code, at the same positions and without spin–orbit coupling, the layer's gap is 7.09 eV, direct or nearly so. The crystal's gap in HSE06 is 6.90 eV.", "In the DFT code's r²SCAN+rVV10, the layer's gap is 5.59 eV with spin–orbit coupling and 5.59 eV without.", "The remaining notes are on the crystal's structure and ground state.", "The crystal's relaxation began in space group P1 with 15 atoms in the primitive cell, and ended within 0.03 Å of the higher symmetry of space group C2.", "The crystal lies 9 meV per atom above another structure of this formula, one built by analogy with a form of MnSb₂F₁₂, in space group P-1."]}, "run_times": {"this_property": ["r²SCAN+rVV10 single point, 7 runs (15 atoms, 75 k-points): 7 to 10 s each on 16 vCPUs (AMD EPYC), summing to 60 s.", "r²SCAN+rVV10 single point, 3 runs (15 atoms, cell with vacuum): from 12 s (16 k-points) to 21 s (25 k-points) on 4 vCPUs, summing to 48 s.", "r²SCAN+rVV10 relaxation in a fixed cell, 2 runs (15 atoms, 25 k-points, cell with vacuum): 8 s (5 steps) and 11 s (4 steps) on 16 vCPUs (AMD EPYC).", "r²SCAN+rVV10 single point with band energies, 2 runs (15 atoms, 25 k-points, bands at 31 k-points, cell with vacuum): 10 to 13 s each on 16 vCPUs (AMD EPYC).", "r²SCAN+rVV10 single point with band energies, 2 runs (15 atoms, 25 k-points, bands at 12 k-points, cell with vacuum): 13 to 19 s each on 4 vCPUs (AMD EPYC).", "HSE06 single point with band energies, 2 runs (15 atoms): 24 s (32 k-points, bands at 1 k-point) and 27 s (16 k-points, bands at 2 k-points, cell with vacuum) on 16 vCPUs (AMD EPYC).", "r²SCAN+rVV10+SOC single point with band energies (15 atoms, 16 k-points, bands at 12 k-points, cell with vacuum): 19 s on 16 vCPUs (AMD EPYC).", "Together these used 51 vCPU-minutes."]}}